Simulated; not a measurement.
{"formula": "Na5P3O10·6H2O", "space_group": "P-1", "property": "one free layer's structure and bands, and the energy to peel it off the crystal", "method": {"name": "r²SCAN+rVV10, with HSE06 for the gap that is marked so", "program": "dft", "known_error": "In our tests its exfoliation energies lay within the wide scatter of measurements for three crystals and 35% under the one measurement for a fourth, the gaps of 11 monolayers were on average a fifth narrower than tunnelling spectra give on a substrate (which itself narrows them), and the ionisation energies of three dichalcogenides were within 0.15 eV of the usual values on a substrate, so that with the narrow gaps their affinities came out 0.4 to 0.6 eV too large, while wide-gap BN's ionisation energy was 1.5 eV too small. Those tests were all without HSE06."}, "notes": ["The layers touch through hydrogen atoms and may be held by hydrogen bonds, which hold none of the crystals in our tests.", "The layer's values leave out spin–orbit coupling.", "The shortest contact between the crystal's layers is H–O.", "The layer was relaxed with about 14 Å of vacuum between its images, keeping its symmetry, and wasn't tested for distortions or unstable vibrations. Its cell is converged to about 0.3% by its stress, with any steps made between relaxations in fixed cells.", "The space group and the ground state are the bulk crystal's, as are the sizes of the errors in the later notes, though their warnings about the method hold for the layer too.", "The remaining notes are on the crystal's structure and ground state.", "The gap in r²SCAN+rVV10 is typically 20 to 30% too narrow, by our tests."], "caution": "Some of these results are doubtful; see the notes after them.", "structure": {"free_layer": {"layer_group_in_its_standard_setting": "p-1", "cell": {"a": 7.46, "b": 9.56, "gamma": 93.3}, "columns": ["element", "x", "y", "height_Å"], "atoms": [["Na", 0.2621, 0.7677, -3.434], ["Na", 0.0908, 0.4498, -1.473], ["Na", 0.558, 0.5913, -1.462], ["Na", 0.103, 0.0686, -1.368], ["Na", 0.6081, 0.9377, -1.195], ["Na", 0.3919, 0.0622, 1.195], ["Na", 0.897, 0.9314, 1.368], ["Na", 0.442, 0.4087, 1.462], ["Na", 0.9092, 0.5502, 1.473], ["Na", 0.7379, 0.2323, 3.434], ["H", 0.4643, 0.9014, -5.829], ["H", 0.3771, 0.0112, -4.892], ["H", 0.5676, 0.6368, -4.489], ["H", 0.4178, 0.5191, -4.19], ["H", 0.1268, 0.5029, -4.102], ["H", 0.621, 0.9904, -4.004], ["H", 0.1236, 0.0139, -3.997], ["H", 0.9355, 0.5587, -3.853], ["H", 0.9304, 0.9725, -3.523], ["H", 0.7081, 0.1231, -3.305], ["H", 0.871, 0.784, -2.532], ["H", 0.8969, 0.7174, -1.152], ["H", 0.1031, 0.2826, 1.152], ["H", 0.129, 0.2161, 2.532], ["H", 0.2919, 0.8769, 3.305], ["H", 0.0696, 0.0275, 3.523], ["H", 0.0645, 0.4413, 3.853], ["H", 0.8764, 0.9861, 3.997], ["H", 0.379, 0.0096, 4.004], ["H", 0.8732, 0.4971, 4.102], ["H", 0.5822, 0.4809, 4.19], ["H", 0.4324, 0.3632, 4.489], ["H", 0.6229, 0.9888, 4.892], ["H", 0.5357, 0.0986, 5.829], ["P", 0.2631, 0.2666, -3.889], ["P", 0.467, 0.2691, -1.485], ["P", 0.2183, 0.7635, -0.086], ["P", 0.7817, 0.2365, 0.086], ["P", 0.533, 0.7309, 1.485], ["P", 0.7369, 0.7334, 3.889], ["O", 0.4414, 0.9195, -4.901], ["O", 0.2666, 0.1353, -4.734], ["O", 0.2711, 0.4025, -4.68], ["O", 0.4884, 0.6021, -3.793], ["O", 0.0589, 0.574, -3.591], ["O", 0.0534, 0.9415, -3.471], ["O", 0.7102, 0.0223, -3.326], ["O", 0.4609, 0.2764, -3.073], ["O", 0.1205, 0.2578, -2.819], ["O", 0.8026, 0.7499, -1.768], ["O", 0.6796, 0.2958, -1.264], ["O", 0.3535, 0.7626, -1.224], ["O", 0.4081, 0.1245, -1.026], ["O", 0.3792, 0.3916, -0.871], ["O", 0.8377, 0.0925, -0.288], ["O", 0.0614, 0.6564, -0.266], ["O", 0.9386, 0.3436, 0.266], ["O", 0.1623, 0.9075, 0.288], ["O", 0.6208, 0.6084, 0.871], ["O", 0.5919, 0.8755, 1.026], ["O", 0.6465, 0.2374, 1.224], ["O", 0.3203, 0.7042, 1.264], ["O", 0.1974, 0.2501, 1.768], ["O", 0.8795, 0.7422, 2.819], ["O", 0.5391, 0.7236, 3.073], ["O", 0.2898, 0.9778, 3.326], ["O", 0.9466, 0.0585, 3.471], ["O", 0.9411, 0.426, 3.591], ["O", 0.5116, 0.3979, 3.793], ["O", 0.7289, 0.5975, 4.68], ["O", 0.7334, 0.8647, 4.734], ["O", 0.5586, 0.0805, 4.901]], "relaxed_in": "r²SCAN+rVV10"}, "bulk_crystal": {"cell": {"a": 7.454, "b": 9.651, "c": 10.207, "alpha": 90.9, "beta": 94.19, "gamma": 92.61}, "sites": [["Na", "2i", 0.0519, 0.0885, 0.3636], ["Na", "2i", 0.0892, 0.4345, 0.3794], ["Na", "2i", 0.2301, 0.7403, 0.8424], ["Na", "2i", 0.4152, 0.4405, 0.6404], ["Na", "2i", 0.4261, 0.0484, 0.6479], ["H", "2i", 0.0624, 0.4896, 0.8836], ["H", "2i", 0.0904, 0.9889, 0.9036], ["H", "2i", 0.0856, 0.1023, 0.0867], ["H", "2i", 0.0952, 0.4176, 0.0895], ["H", "2i", 0.1694, 0.7454, 0.1231], ["H", "2i", 0.3389, 0.2695, 0.2491], ["H", "2i", 0.3764, 0.7353, 0.1251], ["H", "2i", 0.3916, 0.9941, 0.8993], ["H", "2i", 0.3874, 0.2217, 0.3899], ["H", "2i", 0.3847, 0.5073, 0.8914], ["H", "2i", 0.4397, 0.0923, 0.0996], ["H", "2i", 0.4313, 0.4147, 0.0975], ["P", "2i", 0.047, 0.232, 0.6466], ["P", "2i", 0.2601, 0.2463, 0.891], ["P", "2i", 0.2832, 0.7371, 0.5058], ["O", "2i", 0.0161, 0.9142, 0.859], ["O", "2i", 0.0087, 0.4369, 0.1543], ["O", "2i", 0.0653, 0.2277, 0.8045], ["O", "2i", 0.1054, 0.3733, 0.6033], ["O", "2i", 0.1321, 0.1083, 0.5907], ["O", "2i", 0.1581, 0.7443, 0.6158], ["O", "2i", 0.1663, 0.7939, 0.3728], ["O", "2i", 0.2495, 0.382, 0.9681], ["O", "2i", 0.26, 0.12, 0.9793], ["O", "2i", 0.2655, 0.7274, 0.0678], ["O", "2i", 0.2851, 0.2522, 0.3306], ["O", "2i", 0.3324, 0.592, 0.4693], ["O", "2i", 0.4021, 0.2487, 0.7931], ["O", "2i", 0.443, 0.8414, 0.52], ["O", "2i", 0.4521, 0.9285, 0.8453], ["O", "2i", 0.4601, 0.572, 0.8429]], "relaxed_in": "r²SCAN+rVV10", "starting_structure": "a calculated one from the Materials Project"}}, "values": {"exfoliation_energy_meV_per_Å2": null, "exfoliation_energy_without_relaxing_the_layer_meV_per_Å2": 87.5, "layer_band_gap_eV": null, "layer_spacing_in_the_crystal_Å": 10.18, "shortest_contact_between_layers_Å": 1.77}, "ground_state": {"method": "r²SCAN+rVV10", "program": "dft", "energy_above_hull_meV_per_atom": 13, "magnetic_order": "none"}, "notes_on_the_results": {"notes": ["As the free layer relaxes it breaks or forms bonds (Na–O goes from 2.41 to 4.02 Å), so it's no longer the crystal's layer. So the relaxed layer's figures are unreliable, and none is given as a value. Its structure is given as its runs left it.", "The layer changes its shape when it's freed, with atoms moving by up to 3.0 Å.", "In the search for a better stacking of the layers, at least one stacking formed or broke a bond as its atoms relaxed, and is counted as it was before that.", "Where the edges lie is less sure than the gap, since other valleys may come close.", "In HSE06, by the DFT code, at the same positions and without spin–orbit coupling, the layer's gap is 5.70 eV, direct or nearly so. The crystal's gap in HSE06 is 6.45 eV.", "The lowest empty level lies so near the vacuum's that it may be a diffuse state, which spreads out from the layer's faces. Its depth, and so the gap and the affinity, can depend much on the functional."]}, "run_times": {"this_property": ["r²SCAN+rVV10 single point, 13 runs (72 atoms): from 16 s (3×3×3 k-mesh) to 26 s (9 k-points, cell with vacuum) on 16 vCPUs (AMD EPYC), summing to 4.3 min.", "r²SCAN+rVV10 relaxation in a fixed cell, 8 runs (72 atoms): from 44 s (9 k-points, cell with vacuum, 9 steps) to 2.2 min (9 k-points, cell with vacuum, 21 steps) on 16 vCPUs (AMD EPYC), summing to 8.4 min.", "r²SCAN+rVV10 single point with band energies, 2 runs (72 atoms, 9 k-points, cell with vacuum): 42 s (bands at 14 k-points) and 75 s (bands at 34 k-points) on 16 vCPUs (AMD EPYC).", "HSE06 single point with band energies, 2 runs (72 atoms, bands at 1 k-point): 30 s (8 k-points) and 60 s (4 k-points, cell with vacuum) on 32 vCPUs (AMD EPYC).", "Together these used 4.7 vCPU-hours."]}}